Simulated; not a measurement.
{"formula": "CrSI", "space_group": "Pmmn", "property": "orbital make-up of the electronic states", "method": {"name": "r²SCAN+rVV10, with Löwdin's projections of the states", "program": "our DFT code", "known_error": "In our tests on 61 crystals, our DFT code and VASP agreed within 0.05 eV on a centre and 1 point on a share nine times in ten, but another choice of orbitals often changes a share by 10 to 60% of itself, and typically moves a centre by 0.1 eV, or by 0.3 for an early metal's d and 0.7 for a metal's p."}, "notes": ["Our DFT code projects the states on free atoms' orbitals, made orthogonal by Löwdin's method, and our own script averages over energy, so counts and shares are approximate.", "A shell's centre is the mean energy of the middle 80% of its filled states, over all its element's atoms, and its marks are the means around their 10% and 90% points. Its count includes its share of the bonds, so a formally empty shell has one too.", "Energies are from the valence-band top, and states are counted down to −17 eV. A shell may have gaps between its marks, so its centre is a mean and needn't be a level. Weight in a distant band can pull a mark far out, and the centre too.", "The shares of the highest filled and the lowest empty state are means over any states that are degenerate with them. Those within 0.3 eV can differ, since a flatter band nearby can outweigh that state.", "The rest of the states lies in shells that aren't named, such as most elements' outer s, or in no orbital, as between the atoms. Most metals' empty p shells aren't projected on, so their neighbours' counts and shares take in part of that weight.", "These states are calculated without spin–orbit coupling, which would split I 5p.", "The remaining notes are on the crystal's structure and ground state.", "Without a U, the gap in r²SCAN+rVV10 of a compound with moments on an open d shell can be several times too narrow.", "With spin–orbit coupling a gap in r²SCAN+rVV10 is usually too narrow, so it needn't be nearer the real one than the gap without.", "r²SCAN+rVV10 can choose the wrong magnetic order, or give one to a crystal that really has none."], "caution": "The crystal's structure or ground state is in some doubt; see the notes after the results.", "values": {"filled_shells": {"Cr 3d": {"electrons_per_atom": 4.7, "centre_eV": -2.34, "lower_mark_eV": -5.2, "upper_mark_eV": -0.9}, "S 3p": {"electrons_per_atom": 4.7, "centre_eV": -3.36, "lower_mark_eV": -5.4, "upper_mark_eV": -1.1}, "I 5p": {"electrons_per_atom": 5.3, "centre_eV": -2.22, "lower_mark_eV": -4.1, "upper_mark_eV": -0.8}}, "shares_within_0.3_eV_of_the_valence_band_top_percent": {"I 5p": 52, "S 3p": 28, "Cr 3d": 19, "the rest": 2}, "shares_within_0.3_eV_of_the_conduction_band_bottom_percent": {"Cr 3d": 68, "S 3p": 12, "I 5p": 7, "the rest": 13}, "shares_of_the_highest_filled_state_percent": {"I 5p": 54, "Cr 3d": 32, "S 3p": 14, "the rest": 1}, "shares_of_the_lowest_empty_state_percent": {"Cr 3d": 72, "S 3p": 9, "I 5p": 6, "the rest": 13}, "other_spins_edge_below_the_valence_band_top_eV": 0.19, "other_spins_edge_above_the_conduction_band_bottom_eV": 1.06, "top_and_bottom_have_opposite_spins": false}, "structure": {"origin_choice": 2, "cell": {"a": 3.689, "b": 4.715, "c": 8.833}, "sites": [["Cr", "2a", 0.25, 0.25, 0.1127], ["S", "2b", 0.25, 0.75, 0.0638], ["I", "2b", 0.25, 0.75, 0.6632]], "relaxed_in": "r²SCAN+rVV10", "starting_structure": "a calculated one, made by putting other elements into a structure from the Materials Project or the Crystallography Open Database and relaxing it with the learned potential PET-OMat"}, "ground_state": {"method": "r²SCAN+rVV10", "program": "our DFT code", "energy_above_hull_meV_per_atom": 11, "magnetic_order": "ferromagnetic", "kind_of_order_is_decided_in_this_method": false}, "notes_on_the_results": {"notes": ["The remaining notes are on the crystal's structure and ground state.", "The magnetic order is undecided, since the lowest states are too close to rank with confidence.", "The gap depends on the order: in r²SCAN+rVV10 and on the same k-points, another state, with opposed spins and no net moment, has a gap that is 0.17 eV wider."]}, "run_times": {"this_property": ["Our DFT code, r²SCAN+rVV10 single point with density of states (6 atoms, 192 k-points, 1,260-point k-mesh for the density of states, spin-polarised): 38 s on 16 vCPUs (Intel Xeon)."]}}